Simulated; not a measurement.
{"formula": "In4As3P", "space_group": "P-43m", "property": "a calculation that gave no result", "of": {"calculation": "a search for hops in a learned potential", "settings": {"ion": "P", "by": "interstitial"}}, "method": {"name": "a search for hops in a learned potential, for the crystal as relaxed in r²SCAN+rVV10", "program": "UPET 0.3.1, and the DFT code"}, "caution": "The crystal's structure or ground state is in some doubt; see the notes after the results.", "structure": {"cell": {"a": 6.032}, "sites": [["In", "4e", 0.246, 0.246, 0.246], ["As", "3c", 0, 0.5, 0.5], ["P", "1a", 0, 0, 0]], "relaxed_in": "r²SCAN+rVV10", "starting_structure": "an ordered model of a disordered alloy, made by putting other elements into a structure from the Materials Project or the Crystallography Open Database and relaxing it with the learned potential PET-OMat"}, "ground_state": {"method": "r²SCAN+rVV10", "program": "dft", "energy_above_hull_meV_per_atom": 3, "magnetic_order": "none"}, "notes_on_the_results": {"notes": ["No barrier is given for interstitial P, since the search in the learned potential failed to reach the saddle of a hop that may decide the barrier, and a second search, in PET-OMat, gave no sound path either. So DFT had no sound path to calculate. The search ran in the learned potential PET-MAD, in a supercell of 64 atoms that repeats every 12.1 Å, with the crystal's lattice held. The interstitial and its saddles were then relaxed again in a cell of 256 atoms (20.9 Å), whose energies are given. The potential has no notion of charge. The interstitial can rest in several forms. Form A is a pair of P atoms 2.13 Å apart that share one P site. Form B, which is 0.13 eV higher, is at (0.14, 0.14, 0.47), with 2 As at 2.35 Å and 1 In at 2.43 Å. Form C, which is 0.13 eV higher, is at (0.36, 0.36, 0.46), with 2 As at 2.35 Å and 1 In at 2.43 Å. Form D, which is 0.15 eV higher, is at (0.04, 0.12, 0.33), with 1 As at 2.41 Å, 1 In at 2.43 Å and 1 P at 2.20 Å (1 atom of In has moved 1.1 Å). Energies are counted from the interstitial's lowest form. The interstitial's lowest hops are one from form A to form A, of 1.69 Å along ⟨110⟩, with its saddle at 0.18 eV; one from form A to form D, in which 2 atoms move together, by 1.41 and 1.14 Å, at 0.29 eV; one from form D to form D, of 2.11 Å, at 0.64 eV in the smaller cell; one from form B to form D, of 1.04 Å, at 0.67 eV; one from form C to form C, of 1.55 Å along ⟨110⟩, at 0.68 eV. A saddle that is given only for the smaller cell couldn't be followed into the larger. Of 21 candidate hops, 9 were followed to a saddle, and 3 of those proved to be several hops in a row. As the potential relaxes them, without DFT, the hops that it followed to a saddle cross the crystal in all three directions at 0.64 eV, which is at best an upper limit. That figure doesn't count as a value. As the potential relaxes it, a form of the interstitial has equivalent places 0.7 Å apart, which the search counts as one. No saddle was sought for the step between them, so if the path needs that step, the barrier may be higher. Halfway along, and roughly relaxed by the potential in the smaller cell, 2 hops whose saddles weren't reached lie at 0.44 eV and 0.55 eV. The search broke down there, so that is no result. Their bands had their highest images at 14.65 eV and 16.11 eV when given up, which is no result either. The search was then repeated with PET-OMat as the potential. As the potential relaxes them, without DFT, the hops that it followed to a saddle cross the crystal in all three directions at 0.42 eV. That figure doesn't count as a value. As the potential relaxes it, a form of the interstitial has equivalent places 0.6 Å apart, which the search counts as one. No saddle was sought for the step between them, so if the path needs that step, the barrier may be higher. Every barrier, place, length and energy here, but the perfect crystal's, comes from structures that the learned potential relaxed and DFT didn't. Fixed settings of the search for hops, unless a run says otherwise: BFGS relaxes the defect's forms to 0.015 eV/Å or for 150 steps, whichever comes first. A band starts with 5 to 9 images between its ends, and has springs of 1 eV/Å² and the improved tangent. FIRE moves it to 0.3 eV/Å or for 25 steps, and then, with its top image climbing and looser limits for the others, to 0.04 eV/Å or for 80 steps. A band that passes a resting place is split there. A top image that hasn't settled is then moved on its own, by BFGS. A hop is given up if its ends relax to other places, if over 0.12 eV/Å is left on its top image, or if an atom jumps over 2.2 Å between images. In a larger cell BFGS relaxes each form and saddle to 0.01 eV/Å or for 110 steps, with a saddle kept from moving along its band. Any band still running 120 minutes into the search is stopped, and so is any relaxation at 180 minutes. Within one search, any second potential only recalculates the energies, with no atom moved, and its figures aren't given here.", "The remaining notes are on the crystal's structure and ground state.", "In r²SCAN+rVV10, a gap as narrow as this crystal's is often half the real one, or less."]}, "run_times": {"this_calculation": ["The learned potential PET-MAD, relaxations and nudged elastic bands for an interstitial's hops (65 atoms, at least 9 paths, minima and saddles relaxed again with 257 atoms): 38 min on 16 vCPUs (Intel Xeon).", "The learned potential PET-OMat, relaxations and nudged elastic bands for an interstitial's hops (65 atoms, at least 9 paths, minima and saddles relaxed again with 257 atoms): 13 min on 16 vCPUs (Intel Xeon).", "Together these used 13 vCPU-hours."]}}